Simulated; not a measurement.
{"formula": "Cd3ZnTe4", "space_group": "P-43m", "property": "Seebeck coefficient against doping and temperature", "of": {"carriers": "holes"}, "method": {"name": "Boltzmann equation at a constant relaxation time, on HSE06's bands with spin–orbit coupling, as our own script fitted them to its levels and r²SCAN's", "program": "The DFT code and BoltzTraP2 26.3.1"}, "notes": ["BoltzTraP2 interpolated the bands from 58 k-points that symmetry leaves distinct, and misses further points near the edges by about 1 meV.", "Each mass is that of one parabolic band with as many holes and the same conductivity or Seebeck coefficient.", "While one sign of carrier conducts, the coefficient depends on how the relaxation time changes with energy, and not on its length. The second set of values has scattering in proportion to the density of states, which in doped crystals missed measurements by more, nearly always falling short, and sometimes had the wrong sign.", "The highest power factor is sought among the dopings of 10¹⁷ to 10²¹ per cm³ that give the coefficient the carriers' own sign, and leave the Fermi level within 0.5 eV of the gap.", "Doping only moves the Fermi level in the static crystal's bands, which is crude at 10²¹ per cm³. Phonon drag and polarons are left out, and whether the crystal can be so doped or so heated isn't calculated.", "The remaining notes are on the crystal's structure and ground state.", "The gap in r²SCAN+rVV10 is typically 20 to 30% too narrow, by our tests.", "With spin–orbit coupling a gap in r²SCAN+rVV10 is usually too narrow, so it needn't be nearer the real one than the gap without."], "caution": "Some of these results are doubtful; see the notes after them.", "values": {"net_doping_per_cm3": [1e+18, 1e+19, 1e+20, 1e+21], "seebeck_coefficient_microvolt_per_K": {"300 K": [469, 274, 108, 30], "600 K": [563, 366, 181, 61], "900 K": [620, 423, 232, 90]}, "seebeck_coefficient_with_scattering_by_density_of_states_microvolt_per_K": {"300 K": [416, 225, 72, 10], "600 K": [507, 311, 131, 23], "900 K": [559, 363, 174, 38]}, "conductivity_over_relaxation_time_1e18_per_ohm_m_s": {"300 K": [0.052, 0.52, 5.0, 40], "600 K": [0.049, 0.49, 4.8, 39], "900 K": [0.046, 0.46, 4.5, 38]}, "undoped_seebeck_coefficient_microvolt_per_K": {"900 K": -510}, "undoped_seebeck_coefficient_with_scattering_by_density_of_states_microvolt_per_K": {"900 K": -782}, "undoped_conductivity_over_relaxation_time_1e18_per_ohm_m_s": {"900 K": 0.00069}, "undoped_carriers_of_each_sign_per_cm3": {"900 K": 2600000000000000.0}, "fermi_level_below_the_valence_band_top_eV": {"300 K": [-0.08, -0.01, 0.09, 0.37], "600 K": [-0.21, -0.09, 0.06, 0.36], "900 K": [-0.36, -0.18, 0.01, 0.34]}, "conductivity_mass_in_electron_masses": {"300 K": [0.54, 0.54, 0.57, 0.71], "600 K": [0.57, 0.58, 0.59, 0.72], "900 K": [0.61, 0.61, 0.62, 0.73]}, "seebeck_mass_in_electron_masses": {"300 K": [0.83, 0.83, 0.85, 1.0], "600 K": [0.86, 0.86, 0.87, 1.0], "900 K": [0.89, 0.89, 0.91, 1.1]}, "highest_power_factor_over_relaxation_time_1e10_W_per_m_K2_s": {"300 K": 5.9, "600 K": 17, "900 K": 31}, "doping_at_that_power_factor_per_cm3": {"300 K": 7e+19, "600 K": 2e+20, "900 K": 6e+20}, "seebeck_coefficient_at_that_power_factor_microvolt_per_K": {"300 K": 128, "600 K": 129, "900 K": 116}, "gap_of_these_bands_eV": 1.41}, "structure": {"cell": {"a": 6.406}, "sites": [["Cd", "3c", 0, 0.5, 0.5], ["Zn", "1a", 0, 0, 0], ["Te", "4e", 0.2393, 0.2393, 0.2393]], "relaxed_in": "r²SCAN+rVV10", "starting_structure": "an ordered model of a disordered alloy, made by putting other elements into a structure from the Materials Project or the Crystallography Open Database and relaxing it with the learned potential PET-OMat"}, "ground_state": {"method": "r²SCAN+rVV10", "program": "dft", "energy_above_hull_meV_per_atom": 8, "magnetic_order": "none"}, "notes_on_the_results": {"notes": ["The bands are r²SCAN's, corrected by a fit to HSE06's own levels at 34 k-points. Near the edges the fit misses a point that is left out of it by about 1 meV, on average.", "The bands have a gap of 1.41 eV, against a gap of 1.07 eV in r²SCAN with spin–orbit coupling.", "Within 0.3 eV of their top, the valence bands have maxima at Γ (one valley, shared by 2 bands).", "The undoped values hang on the gap, and the coefficient above all on the assumption that electrons and holes have the same relaxation time. At 900 K they hold only for a perfect crystal, since a real one's defects can outnumber so few carriers. At 900 K the coefficient can be tens of μV/K off, since the sums count no state over 18 kT from the Fermi level. At 300 and 600 K the gap is too wide for the sums to give them."], "on_the_method": {"known_error": "In our only tests with gaps over 1 eV in r²SCAN, on three oxides and TiCoSb, whose gaps reach 2.2 eV, it fell short of all 14 measured coefficients, typically by a third."}}, "run_times": {"this_property": ["r²SCAN single point, 2 runs (8 atoms): 6 s (32 k-points) and 8 s (128 k-points) on 4 vCPUs (AMD EPYC).", "r²SCAN single point with band energies, 2 runs (8 atoms, 32 k-points): 8 s (bands at 19 k-points) and 8 s (bands at 8 k-points) on 4 vCPUs (AMD EPYC).", "r²SCAN+SOC single point with band energies, 4 runs (8 atoms, 32 k-points): from 16 s (bands at 4 k-points) to 24 s (bands at 14 k-points) on 4 vCPUs (AMD EPYC), summing to 78 s.", "r²SCAN+SOC single point with band energies, 2 runs (8 atoms, 32 k-points): 16 s (bands at 16 k-points) and 28 s (bands at 46 k-points) on 16 vCPUs (AMD EPYC).", "Gaussian-process model of a hybrid's correction to the bands, 3 runs: 1 to 2 s each on 4 vCPUs (AMD EPYC), summing to 5 s.", "HSE06+SOC single point with band energies, 3 runs (8 atoms, 3×3×3 k-mesh, light settings): from 1.8 min (bands at 12 k-points) to 3.4 min (bands at 9 k-points) on 32 vCPUs, summing to 8.5 min.", "BoltzTraP2, band interpolation and Boltzmann transport (8 atoms, 16 bands, 58 irreducible k-points): 6 s on 4 vCPUs (AMD EPYC).", "BoltzTraP2, band interpolation and search for valleys (8 atoms, 16 bands, 58 irreducible k-points): 5 s on 4 vCPUs (AMD EPYC).", "Together these used 4.8 vCPU-hours."]}}